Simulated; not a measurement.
{"formula": "Cu2MnGeSe4", "space_group": "I-42m", "property": "electronic permittivity and Born charges", "method": {"name": "HSE06 perturbation theory, with the ions held, on the structure from r²SCAN, in its magnetic order and averaged over that order's domains", "program": "dft", "known_error": "In our tests of HSE06 on 15 magnetic insulators, beside four in which it gave no value or didn't finish, the electronic permittivity was typically 6% from the measured one, and no crystal's mean error was much over 10%, except in two compounds of Eu, whose values were 20 and 51% too high."}, "notes": ["The indices and the reflectance, at normal incidence, hold well below the gap and above the vibrations, and the polarisability is by Clausius and Mossotti's relation. A single permittivity is a mean over directions, and the single index and the reflectance follow from the mean electronic permittivity. The principal indices are listed lowest first, and the birefringence is their spread.", "Tensors have x along a and y in the plane of a and b, and a Born tensor is that of the atom at its site's listed position, with a row for each direction of the field.", "The structure's stability wasn't tested in HSE06.", "The remaining notes are on the crystal's structure and ground state.", "r²SCAN can choose the wrong magnetic order, or give one to a crystal that really has none."], "caution": "Some of these results are doubtful; see the notes after them.", "values": {"electronic_permittivity": 7.98, "refractive_index": 2.83, "principal_refractive_indices": [2.781, 2.781, 2.911], "birefringence": 0.13, "reflectance_below_the_gap": 0.228, "electronic_polarisability_Å3_per_formula_unit": 29.8, "electronic_permittivity_tensor": [[7.74, 0, 0], [0, 7.74, 0], [0, 0, 8.48]], "born_charges_e": [{"site": "Cu", "mean": 0.86, "tensor": [[0.89, -0.17, 0], [0.17, 0.89, 0], [0, 0, 0.81]]}, {"site": "Mn", "mean": 2.06, "tensor": [[2.33, 0, 0], [0, 2.33, 0], [0, 0, 1.51]]}, {"site": "Ge", "mean": 2.69, "tensor": [[2.63, 0, 0], [0, 2.63, 0], [0, 0, 2.8]]}, {"site": "Se", "mean": -1.62, "tensor": [[-1.69, -0.56, -0.16], [-0.56, -1.69, -0.16], [0.14, 0.14, -1.48]]}]}, "structure": {"cell": {"a": 5.68, "c": 11.065}, "sites": [["Cu", "4d", 0, 0.5, 0.25], ["Mn", "2a", 0, 0, 0], ["Ge", "2b", 0, 0, 0.5], ["Se", "8i", 0.2392, 0.2392, 0.3691]], "relaxed_in": "r²SCAN", "starting_structure": "a calculated one from the Alexandria database"}, "ground_state": {"method": "r²SCAN", "program": "dft", "energy_above_hull_meV_per_atom": 8, "magnetic_order": "antiferromagnetic"}, "notes_on_the_results": {"notes": ["Those differ slightly, which adds to the error of any difference between the runs, and can by itself fail a check.", "The field's first k-mesh was too coarse, so HSE06's response is from a finer one.", "Where the gap without exact exchange is narrow or closed, as it is here, HSE06's electronic permittivity can be far off.", "The remaining notes are on the crystal's structure and ground state.", "Without a U, the gap in r²SCAN of a compound with moments on an open d shell can be several times too narrow."]}, "run_times": {"this_property": ["HSE06 single point (16 atoms, 24 k-points, spin-polarised): 2.0 min on 16 vCPUs (Intel Xeon).", "HSE06 DFPT permittivity and Born charges with their ground state (16 atoms, 24 k-points, spin-polarised): 51 min on 32 vCPUs (Intel Xeon).", "PBEsol+U single point, 4 runs (16 atoms, spin-polarised): from 17 s (25 k-points, light settings) to 36 s (30 k-points) on 4 vCPUs (Intel Xeon), summing to 1.7 min.", "PBEsol+U single point (16 atoms, 120 k-points, spin-polarised): 44 s on 16 vCPUs (Intel Xeon).", "PBEsol+U search for the lowest filling of the orbitals, 2 runs (16 atoms, 15 k-points, spin-polarised, light settings): 21 to 29 s each on 4 vCPUs (Intel Xeon).", "PBEsol+U single point with band energies, 3 runs (16 atoms, 120 k-points, spin-polarised): from 22 s (bands at 5 k-points) to 91 s (bands at 140 k-points) on 16 vCPUs (Intel Xeon), summing to 2.4 min.", "HSE06 DFPT permittivity and Born charges with their ground state (16 atoms, 98 k-points, further k-points of its own for the field's response, spin-polarised): 2.2 h on 32 vCPUs (Intel Xeon).", "Together these used 99 vCPU-hours."]}}